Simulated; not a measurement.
{"formula": "HfAl3", "space_group": "I4/mmm", "property": "an error bar on a formation energy", "method": {"name": "BEEF-vdW's ensemble, starting from the crystal as relaxed in r²SCAN", "program": "VASP 6.6.1", "settings": {"compare": "elements"}, "run_in": "BEEF-vdW", "as_run": ["Energies in BEEF-vdW, by VASP. Each spread is one standard deviation over its ensemble of functionals, with the structures and densities held.", "The crystal was relaxed again in BEEF-vdW, and its volume grew by 1.7%."], "by_quantity": ["formation energy: BEEF-vdW, with its ensemble's spread"], "in_general": "The crystal, its elements and competing phases are relaxed in BEEF-vdW, which has an ensemble of variants (Wellendorff et al., 2012). All variants are GGAs with the same dispersion, so their spread misses shared errors. Of our 124 nonmagnetic compounds, 65% had a measured enthalpy within one spread. BEEF-vdW's formation enthalpies averaged 0.18 eV per atom too shallow for insulators, 0.12 for carbides, nitrides and borides, and about right for intermetallics. VASP gives the energies, their parts, forces and stresses, and ASE makes the ensemble's members from the parts. Our own scripts step the structures to their minima, take differences between phases, and work out the members' spread and shares."}, "notes": ["Energies in BEEF-vdW, by VASP. Each spread is one standard deviation over its ensemble of functionals, with the structures and densities held.", "It wasn't set against any competing phase."], "structure": {"cell": {"a": 3.974, "c": 17.07}, "sites": [["Hf", "4e", 0, 0, 0.1194], ["Al", "4c", 0, 0.5, 0], ["Al", "4d", 0, 0.5, 0.25], ["Al", "4e", 0, 0, 0.3749]], "relaxed_in": "r²SCAN", "starting_structure": "a calculated one from the Materials Project"}, "values": {"formation_energy_in_BEEF-vdW_in_eV_per_atom": -0.398, "spread_of_the_formation_energy_over_BEEF-vdW's_ensemble_in_eV_per_atom": 0.019}, "notes_on_the_results": {"notes": ["The crystal was relaxed again in BEEF-vdW, and its volume grew by 1.7%.", "Formation energy: −0.398 eV per atom, with a spread of 0.019, from hcp Hf (space group P6_3/mmc) and fcc Al (space group Fm-3m)."], "on_the_method": {"uncertainty_of_the_calculation": {"formation energy": "0.02 eV per atom"}}}, "run_times": {"this_calculation": ["VASP, BEEF-vdW single point, 2 runs (8 atoms): 33 s (75 k-points, light settings) and 50 s (400 k-points) on 16 vCPUs (AMD EPYC).", "The learned potential PET-OMat, finite-difference Hessian to precondition DFT's relaxation, 2 runs (8 atoms): 9 to 10 s each on 4 vCPUs.", "VASP, BEEF-vdW relaxation, 2 runs (8 atoms, 3 steps): 79 s (144 k-points) and 1.9 min (400 k-points) on 16 vCPUs (AMD EPYC).", "VASP, BEEF-vdW single point with its error ensemble, 3 runs: from 16 s (1 atom, 19×19×19 k-mesh) to 77 s (2 atoms, 3,179 k-points) on 16 vCPUs, summing to 2.1 min.", "Together these used 1.8 vCPU-hours."]}}